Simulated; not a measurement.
{"property": "core-level binding energies and their shifts (XPS)", "surface": "bare Co(0001)", "species": "What this step leaves on the surface.", "step": "Dissociative adsorption, on bare Co(0001): TiCl₄ dissociates at its bond to Cl", "equation": "TiCl₄ → TiCl₃* + Cl*", "notation": "A star marks what is bound to the surface.", "molecules": ["TiCl₄, titanium tetrachloride"], "structure_from": "r²SCAN+rVV10 in our DFT code relaxed it, after a search with a learned potential. In that functional the step's energy is -2.75 eV, where a negative one is downhill. That doesn't show that the step occurs, and the product may have lower forms.", "series": ["Core levels after a step on several surfaces: TiCl₄ dissociates at its bond to Cl, changing the surface", "Core levels after a step on bare Co(0001): MCl₄ dissociates at its bond to Cl, changing the central atom M", "Core levels after a step on bare Co(0001): TiL₄ dissociates at its bond to L, changing the ligand L", "Core levels after a step on bare Co(0001): TiCl₄ loses one Cl after another, the first as it arrives from the gas, changing the number of ligands already lost"], "slab": "The slab was cut from the bulk crystal, with 4 atomic layers. The lowest 2 are held at the bulk's places. Here its cell has 64 Co, Ti and 4 Cl in all, on 0.84 nm², which makes 1.19 of the added species per nm².", "definition": "A binding energy is the energy that takes one electron out of that atom's core shell, with the other electrons relaxed and the nuclei held, as in the main line of an X-ray photoelectron spectrum (XPS). It counts from the Fermi level. For a shift from a gas, the clean face's work function is added. A shift is this line less the other, so that a positive one is a higher binding energy. Its initial-state part is the change in the depth of the shell's Kohn–Sham level without a hole, and its final-state part is the rest, which is negative where the hole is better screened. Satellites, multiplets and vibrations are left out.", "method": "Plane-wave PAW DFT in VASP 6.6.1, in r²SCAN, RPBE and PBEsol, all on that one structure, with a cutoff of 450 eV, real-space projectors, Gaussian smearing of 0.15 eV, a shifted 3×3 mesh, and the Coulomb kernel cut off across the vacuum. The PAW files are Co, Ti_sv and Cl_GW. Each energy is the difference of two self-consistent total energies, with and without the hole (ΔSCF). The hole is spherical and has no spin, and the rest of the core is frozen. The runs are spin-polarised, with a free moment. The electron goes to the Fermi level. Our own classical correction, for a charge and its mirror image with the calculated dipole, takes out the repulsion of the hole's periodic images. Charges are Bader's, from critic2, and count the hole's own. They're only a rough guide to a shift, since a hole makes its atom's basin swell, and the border between two atoms of one element moves easily. So a species' gain of Bader electrons overstates what the hole draws from the slab, most of all where its atom is bonded to the surface. A bond here is a distance within about 0.4 Å of the sum of two covalent radii.", "scale": "The calculation gives only differences, so each functional is made to match one measured line of each element, which no shift depends on: Ti 2p3/2 at 453.8 eV from the Fermi level in titanium (as given by the X-Ray Data Booklet); Cl 2p3/2 at 207.39 eV in HCl gas (as given by Beach, 1985); Co 2p3/2 at 778.06 eV from the Fermi level in CoTe₂ (as given by Shelke et al., 2025).", "known_errors": "Our lab check was on faces of metals, clean and with atoms or small molecules. r²SCAN missed 19 measured shifts of the substrate's own top atoms by 0.07 eV on average, or 20% of their mean size (RPBE by 0.06 eV and PBEsol by 0.06 eV), and by 0.1 at most, and had the right sign in 15 of the 15 of 0.2 eV or more. It missed 34 binding energies by 0.20 eV on average, or 0.05% (RPBE by 0.26 eV and PBEsol by 0.27 eV), and by 0.7 at most. In a change of those from one species or surface to another it missed by 0.29 eV, or 23% of the changes' mean size. That met our own marks. It had no case like this one, with such a species on this sort of substrate, so these values' errors may be larger. A transition metal's own line in a compound is less sure: r²SCAN missed 6 measured shifts of Ti, Cr, Fe and Co between gases by 0.45 eV on average, or 18% (HSE06 by 0.30 eV). The scale of Ti and Co is set in a metallic crystal, and carries over to other materials less well. On such scales r²SCAN's binding energies of gases were off from measurements by -0.1 to +0.1 eV for Sn, -1.2 to -0.3 eV for Ti, -1.1 to -0.3 eV for Cr, +0.3 to +0.4 eV for Fe and +0.2 to +0.9 eV for Co (at most 0.3%), and no other element was tested. A distance between such a line and another element's has that error too, and shifts between like compounds should be surer. On the molecules by which we chose the PAW files, r²SCAN's shifts differed on average from those of all-electron PySCF, whose whole core relaxes, by 0.09 eV for Ti (3%; 3 molecules; 0.10 eV in the final-state part alone), 0.09 eV for Cl (3%; 7 molecules; 0.03 eV in the final-state part alone) and 0.04 eV for Co (5%; 2 molecules; 0.17 eV in the final-state part alone). In tests on Al, Cu or Ru, a line moved by 0.02 eV on average and 0.07 at most with the holes twice as far apart, at the same coverage (6 holes, in PBEsol); by 0.01 eV on average and 0.02 at most with a finer k-mesh (6 holes, in PBEsol); by 0.04 eV on average and 0.14 at most with a cutoff of 600 eV and exact projectors (6 holes, in r²SCAN). At the top of a tall species the holes' distance moved one by 0.11 eV. No thicker slab of a metal was tested. No shift of a surface species from a free molecule was checked against measurements, and such a one also has the error of the face's vacuum level. The lines are for this coverage, and include the field of the species in the other cells. In three PBEsol tests outside metals, a quarter of the coverage moved a line by 0.14 to 0.37 eV, or 14 to 27% of the species' change to the vacuum level. A line also depends on its structure: bonds 0.02 Å shorter moved one molecule's Hf 4f by 0.22 eV.", "substrate": {"about": "Its own lines are of a hole in a supercell of 36 atoms of the bulk crystal, at the slab's calculated lattice. The scales' crystals have lattices of their own, so even a pure metal's line can differ a little from the one that sets its scale.", "binding_energy_eV": {"Co 2p3/2": {"r²SCAN": 778.42, "RPBE": 778.29, "PBEsol": 778.35}}, "clean_face's_work_function_eV": {"r²SCAN": 5.01, "RPBE": 4.78, "PBEsol": 5.1}, "work_function_with_the_species_in_r²SCAN_eV": 4.92}, "lines": [{"line": "Ti 2p3/2", "atom": "Ti1", "which_is": "Ti in Cl3Ti, bonded to 3 Cl, and to 2 Co of the surface", "atoms_like_it_with_itself": 1, "bond_lengths_ang": {"Cl": [2.28, 2.29, 2.29], "surface Co": [2.14, 3.05]}, "height_over_the_clean_face's_outermost_heavy_atom_ang": 2.0, "doubt": "The atom has a moment, so its measured line is split by the hole's spin, and this is only about the mean of those parts. So cases with and without spin compare poorly.", "binding_energy_eV": {"r²SCAN": 454.44, "RPBE": 454.68, "PBEsol": 454.73}, "shifts": [{"from": "free TiCl4's Ti bonded to 4 Cl", "eV": {"r²SCAN": -5.51, "RPBE": -5.14, "PBEsol": -4.71}, "initial-state_part_in_r²SCAN_eV": -1.41, "final-state_part_in_r²SCAN_eV": -4.1}], "in_r²SCAN": {"bader_charge_without_and_with_the_hole_e": [1.65, 1.28], "species'_gain_of_bader_electrons_with_the_hole": 1.31, "moment_without_and_with_the_hole_muB": [-0.48, -2.13], "correction_for_the_hole's_images_already_included_eV": -0.01}}, {"line": "Cl 2p3/2", "atom": "Cl2", "which_is": "Cl, bonded to 3 Co of the surface", "atoms_like_it_with_itself": 1, "bond_lengths_ang": {"surface Co": [2.32, 2.34, 2.36]}, "height_over_the_clean_face's_outermost_heavy_atom_ang": 1.9, "binding_energy_eV": {"r²SCAN": 198.63, "RPBE": 198.66, "PBEsol": 198.7}, "shifts": [{"from": "free TiCl4's Cl bonded to Ti", "eV": {"r²SCAN": -2.38, "RPBE": -2.47, "PBEsol": -2.23}, "initial-state_part_in_r²SCAN_eV": 0.28, "final-state_part_in_r²SCAN_eV": -2.66}], "in_r²SCAN": {"bader_charge_without_and_with_the_hole_e": [-0.54, -0.04], "species'_gain_of_bader_electrons_with_the_hole": 0.58, "correction_for_the_hole's_images_already_included_eV": -0.01}}, {"line": "Cl 2p3/2", "atom": "Cl3", "which_is": "Cl in Cl3Ti, bonded to Ti, and to Co of the surface", "atoms_like_it_with_itself": 3, "bond_lengths_ang": {"Ti": [2.29], "surface Co": [2.49]}, "height_over_the_clean_face's_outermost_heavy_atom_ang": 2.6, "binding_energy_eV": {"r²SCAN": 198.72, "RPBE": 198.73, "PBEsol": 198.73}, "shifts": [{"from": "free TiCl4's Cl bonded to Ti", "eV": {"r²SCAN": -2.29, "RPBE": -2.41, "PBEsol": -2.2}, "initial-state_part_in_r²SCAN_eV": 0.11, "final-state_part_in_r²SCAN_eV": -2.4}], "in_r²SCAN": {"bader_charge_without_and_with_the_hole_e": [-0.6, -0.03], "species'_gain_of_bader_electrons_with_the_hole": 0.64, "range_of_the_like_atoms'_initial-state_shifts_from_this_one_eV": [-0.06, 0.06], "correction_for_the_hole's_images_already_included_eV": -0.02}}, {"line": "Co 2p3/2", "atom": "Co4", "which_is": "surface Co bonded to 9 Co, and to Cl and Ti of the species", "atoms_like_it_with_itself": 1, "bond_lengths_ang": {"Co": "2.45 to 2.53", "species Cl": [2.49], "species Ti": [3.05]}, "height_over_the_clean_face's_outermost_heavy_atom_ang": 0.2, "doubt": "The atom has a moment, so its measured line is split by the hole's spin, and this is only about the mean of those parts.", "binding_energy_eV": {"r²SCAN": 778.3, "RPBE": 778.11, "PBEsol": 778.16}, "shifts": [{"from": "the substrate's own line", "eV": {"r²SCAN": -0.12, "RPBE": -0.19, "PBEsol": -0.19}, "initial-state_part_in_r²SCAN_eV": -0.17, "final-state_part_in_r²SCAN_eV": 0.05}], "in_r²SCAN": {"bader_charge_without_and_with_the_hole_e": [0.1, 0.0], "moment_without_and_with_the_hole_muB": [1.85, 0.53], "correction_for_the_hole's_images_already_included_eV": 0.0}}, {"line": "Co 2p3/2", "atom": "Co5", "which_is": "surface Co bonded to 9 Co, and to Cl of the species", "atoms_like_it_with_itself": 5, "bond_lengths_ang": {"Co": "2.44 to 2.51", "species Cl": [2.58]}, "height_over_the_clean_face's_outermost_heavy_atom_ang": 0.1, "doubt": "The atom has a moment, so its measured line is split by the hole's spin, and this is only about the mean of those parts.", "binding_energy_eV": {"r²SCAN": 778.27, "RPBE": 778.09, "PBEsol": 778.14}, "shifts": [{"from": "the substrate's own line", "eV": {"r²SCAN": -0.14, "RPBE": -0.21, "PBEsol": -0.21}, "initial-state_part_in_r²SCAN_eV": -0.17, "final-state_part_in_r²SCAN_eV": 0.03}], "in_r²SCAN": {"bader_charge_without_and_with_the_hole_e": [0.12, 0.01], "moment_without_and_with_the_hole_muB": [1.88, 0.54], "correction_for_the_hole's_images_already_included_eV": 0.0}}, {"line": "Co 2p3/2", "atom": "Co6", "which_is": "surface Co bonded to 9 Co, and to Ti of the species", "atoms_like_it_with_itself": 1, "bond_lengths_ang": {"Co": "2.33 to 2.49", "species Ti": [2.14]}, "height_over_the_clean_face's_outermost_heavy_atom_ang": -0.1, "doubt": "The atom has a moment, so its measured line is split by the hole's spin, and this is only about the mean of those parts.", "binding_energy_eV": {"r²SCAN": 778.59, "RPBE": 778.51, "PBEsol": 778.54}, "shifts": [{"from": "the substrate's own line", "eV": {"r²SCAN": 0.17, "RPBE": 0.21, "PBEsol": 0.18}, "initial-state_part_in_r²SCAN_eV": -0.08, "final-state_part_in_r²SCAN_eV": 0.25}], "in_r²SCAN": {"bader_charge_without_and_with_the_hole_e": [-0.46, -0.47], "moment_without_and_with_the_hole_muB": [1.23, 0.2], "correction_for_the_hole's_images_already_included_eV": 0.0}}], "agreement_of_the_functionals": {"shifts_whose_sign_they_agree_on": 6, "shifts_whose_sign_they_disagree_on": 0, "their_mean_span": "0.23 eV, or 13% of the shifts' mean size"}, "clean_face's_top_atoms'_binding_energies_in_r²SCAN_eV": ["Co bonded to 9 Co, 0.0 Å deep: 778.28", "Co bonded to 12 Co, 1.9 Å deep: 778.47"], "structure": {"about": "In Å, with z along the outward normal. The atoms with lines are numbered, and the rest of the species and the slab's nearest atoms follow.", "cell_ang": [[9.853, 0.0, 0.0], [-4.927, 8.533, 0.0], [0.0, 0.0, 19.0]], "atoms": ["Ti1 0.00 0.00 0.00", "Cl2 5.06 -1.45 -0.12", "Cl3 -0.82 -2.05 0.61", "Co4 -1.19 2.12 -1.83", "Co5 2.49 0.02 -1.88", "Co6 0.06 -0.02 -2.14", "Cl 2.15 0.42 0.64", "Cl -1.47 1.66 0.59", "Co 6.26 -2.18 -1.97", "Co 1.33 0.70 -3.96", "Co -1.19 0.74 -3.95", "Co 0.04 -1.46 -3.96", "Co 5.00 0.02 -1.95", "Co 3.73 -2.16 -1.94", "Co 1.29 2.14 -2.04", "Co -2.40 0.00 -2.05", "Co 3.76 0.69 -3.89", "Co 0.06 4.23 -2.03", "Co -3.64 2.13 -2.03", "Co 3.76 2.14 -2.02", "Co -1.15 -2.14 -1.86", "Co 1.31 -2.14 -2.05", "Co 2.53 -1.41 -3.90", "Co -2.40 4.27 -2.03", "Co -2.38 2.83 -3.91", "Co 0.05 2.82 -3.92", "Co -2.39 -1.44 -3.91", "Co 2.53 2.84 -3.95", "Co 4.99 -1.43 -3.90", "Co -3.65 0.69 -3.94", "Co -1.17 4.99 -3.93", "Co -4.86 4.25 -2.02"]}, "run_times": ["the ground state of a slab in VASP, in PBEsol and then RPBE and then r²SCAN (69 atoms): 4,575 s on 16 vCPUs (AMD EPYC).", "a core hole of a slab in VASP, in PBEsol and then RPBE and then r²SCAN, 6 runs (69 atoms): 3,430 to 8,817 s each on 16 vCPUs (AMD EPYC, Intel Xeon)."]}